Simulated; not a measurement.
{"formula": "MgPdSn", "space_group": "Pnma", "property": "electric field gradients and quadrupole couplings", "method": {"name": "r²SCAN", "program": "our DFT code", "known_error": "In our tests on 74 crystals, 83 quadrupole couplings of various elements lay typically 10% from the measured ones, and within 25% four times in five, though small ones can be far off."}, "notes": ["The gradients are for atoms at rest. Vzz is the tensor's principal value of largest size. A coupling is the size of eQVzz/h, for the isotope's tabulated quadrupole moment Q (Stone, IAEA, INDC(NDS)-0833, 2021).", "Spin–orbit coupling is left out, which can move the gradients at and beside Sn. In our tests it moved some heavy elements' by next to nothing, and Bi's in Bi₂Se₃ by over half.", "The gradient at Pd is what is left of large parts that cancel. In our repeats of gradients over 0.3 × 10²¹ V/m² that passed our other checks, our DFT code's and VASP's sizes differed by over a quarter at 3 of 36 sites of Pd and 12 of 55 of Pt."], "caution": "Some of these results are doubtful; see the notes after them.", "values": {"sites": {"Mg": {"Vzz_1e21_V_per_m2": -1.54, "asymmetry": 0.5, "Vzz_axis": "towards a neighbouring Pd", "isotope": "25Mg", "quadrupole_coupling_size_MHz": 7.43, "highest_NQR_line_MHz": 2.13}, "Pd": {"Vzz_1e21_V_per_m2": 2.26, "asymmetry": 0.52, "isotope": "105Pd", "quadrupole_coupling_size_MHz": 36.0, "highest_NQR_line_MHz": 10.3}, "Sn": {"Vzz_1e21_V_per_m2": 13.2, "asymmetry": 0.28}}}, "structure": {"cell": {"a": 6.998, "b": 4.651, "c": 7.434}, "sites": [["Mg", "4c", 0.0248, 0.25, 0.2086], ["Pd", "4c", 0.347, 0.25, 0.958], ["Sn", "4c", 0.2247, 0.25, 0.616]], "relaxed_in": "r²SCAN", "starting_structure": "a calculated one from the Alexandria database"}, "ground_state": {"method": "r²SCAN", "program": "our DFT code", "energy_above_hull_meV_per_atom": 88, "magnetic_order": "none"}, "notes_on_the_results": {"notes": ["At Pd and Sn, a coarser mesh of k-points may change the gradient by up to a quarter, or by 0.04 × 10²¹ V/m² where it is small.", "The remaining notes are on the crystal's structure and ground state.", "The crystal lies 88 meV per atom above another structure of this formula, one from OQMD in space group F-43m."]}, "run_times": {"this_property": ["Our DFT code, r²SCAN single point with electric field gradients, 2 runs (12 atoms): 18 s (840 k-points) and 20 s (400 k-points) on 16 vCPUs (Intel Xeon)."]}}